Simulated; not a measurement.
{"title": "A matched pair for the selective deposition of Mo: Mo(cht)(CO)₃, with butanal as the inhibitor, on Mo(110) and on Si₃N₄", "precursor": "Mo(cht)(CO)₃ [tricarbonyl(cycloheptatriene)molybdenum]", "inhibitor": "butanal", "co-reactant": "H₂ [hydrogen]", "series": ["Selective deposition: each precursor, after butanal, on two surfaces. The first is bare Mo(110), and the second is amorphous Si₃N₄ with 4.3 NH₂ and 4.3 NH per nm²", "Selective deposition: Mo(cht)(CO)₃ [tricarbonyl(cycloheptatriene)molybdenum], after each inhibitor, on two surfaces. The first is bare Mo(110), and the second is amorphous Si₃N₄ with 4.3 NH₂ and 4.3 NH per nm²"], "method": "Plane-wave PAW DFT, on periodic slabs. Learned potentials quenched any glass and proposed the poses and paths, and r²SCAN+rVV10 refined the lowest, so it gives the structures, bond lengths and charges. The other functionals' energies are single points on those structures, with hybrids only where the slab has a gap. A lower pose or path may exist, and only a few sorts of first reaction were searched. On a layer those were up to three sorts at what is left of the surface, and one attack on the inhibitor.", "known_errors": "Such calculations failed our test of whether they predict a measured selectivity. A kinetic rule, which we fixed beforehand, turned their energies into a call of growth on one surface, on the other, or with no selectivity. It was right for 22 of 50 published cases (44%), where always saying “no selectivity” is right for 25. Of the 25 selective cases it got 6 and had 3 backwards, and it called 9 of the other 25 selective. Where all the functionals agreed it was right for 19 of 38. On 24 further cases it got 11, as does that same guess. This tests the slabs, the energies and that rule together, and says nothing of any one energy's accuracy. The simpler comparisons of rates that are given here weren't tested themselves, and neither they nor the methods' agreement should be read as a forecast of whether or where a film grows. Each surface is one small, ideal patch, which is taken to stay as it is. A rate is that of the most reactive site that was found, however scarce, so a face with few such sites can seem as reactive as one with many. Steps, grain boundaries, dirt, later reactions, the precursor's decomposition in the gas and the growth of nuclei are left out, so a ratio of first steps' rates isn't a film's selectivity. This method's transition states missed our check against measurements: r²SCAN+rVV10 put 18 of 19, mostly of small molecules on silicon and metals, lower against the gas than experiments do, and was off by 0.38 eV on average (76% of their mean size, or 3.7 decades in a rate at 250 °C), and rev-vdW-DF2 by 0.30 eV (59%). A second check judged r²SCAN+rVV10's mean errors by pass marks that we fixed beforehand. Its measurements are mostly of small molecules, and its desorptions mostly of weakly bound ones, near 200 K. The 55 free-energy barriers to desorption from metals were 22% off, mostly too high, which passes, but is no better than guessing one value for all (rev-vdW-DF2 was 30% off, mostly too low, and misses). Without Au and Ag r²SCAN+rVV10's error is 32%, which would miss. The 31 on bare oxides and graphite were 18% off, which passes (rev-vdW-DF2 was 29% off, and misses). The 20 prefactors of desorption were 1.5 decades off, mostly too high, which only just passes, but is no better than guessing one value for all. The 16 free-energy barriers to a first reaction on metals were 26% off, mostly too low, which misses (rev-vdW-DF2 was 26% off, mostly too low, and misses). The 14 free-energy barriers to a layer's decomposition on metals were 51% off, mostly too high, which misses, and is no better than guessing one value for all (rev-vdW-DF2 was 50% off, and misses). The worst was four times too high, in a perfect layer that left its fragments no free site, and 3 more layers gave no value. The 10 chances that a precursor reacts at a collision were 4.2 decades off, too high in 8, which misses, and is no better than guessing one value for all (rev-vdW-DF2 was 4.0 decades off, too high in 8, and misses). About half of those references are our estimates from the dose that saturates a face, whereas the calculation is for its best site. The 12 chances that H₂ or CH₄ reacts at a collision with a metal were 1.6 decades off, too high in 12, which passes (rev-vdW-DF2 was 1.0 decades off, too high in 10, and passes). The 43 full layers' densities were 27% off, which misses. On metals the outcome was right for 42 of 43 molecules that react on heating, and 18 of 27 that leave whole, which misses. Another 5 of its slowest cases hadn't ended. No rate was checked for a precursor of Mo, Ru or Hf, on a native oxide, or for any precursor on a layer. The Si₃N₄ slab isn't in its lowest form. The values here count from the slab as it was prepared, unless they say otherwise.", "definitions": "Energies are electronic ones, in eV, with no zero-point term. A binding energy, a top and a reaction energy count from the surface and the molecule apart, and are negative where they lie lower. A reaction's top is its highest saddle, or what stands in for one, and its products may lie higher still. Its barrier is that top above the whole molecule's bound state, as it's given. No barrier was searched between that state and the gas or a path's start, so the desorption barrier is taken as the binding's size. A reaction's values are those of the site where its path was followed, and its product may lie lower at another. A table of the fastest reaction's rates takes each method's own fastest at each temperature. But on a layer each reaction's way in from the gas was followed too, and gives the top where it's the harder step. A layer's loss counts from the intact layer, with any co-reactant apart. It's that of one of the better-held molecules, so a weaker one may go sooner, and the last ones later. A method that has no value for it is given r²SCAN+rVV10's in the fates. Those and the uptakes are a freshly dosed layer's, before any co-reactant. A star marks what is bound to the surface, and ·H a molecule or ligand that has taken up a hydrogen.", "rates": {"about": "Rates are by transition-state theory, from each named method's energies on r²SCAN+rVV10's structures, with a value for each temperature. The spread is the range of the methods' logarithms. rev-vdW-DF2 and optB88-vdW are close kin, so their agreement shows little. Gases are ideal, with their translation, rigid rotation, symmetry number and spin. Calculated vibrations are r²SCAN+rVV10's harmonic ones, of the whole molecule and of the surface's light atoms that it engages. A small imaginary one counts as real, and any under 50 cm⁻¹ is raised to that. Estimated vibrations come from a rule of ours, which turns a gas's rigid motions into soft vibrations and is fitted to calculated ones, so their prefactors are only typical ones. On 919 calculated states, most of them outside that fit, it misses the free energy's thermal part by 12% on average (about 13-fold in a rate at 280 °C), and by far more with bulky ligands, so it's shifted to match a like calculated state where there is one. For a bulky precursor that is bonded or reacting on an insulator's layer, that shift instead comes from fits of ours to how tightly its structure is held, made on about 4,000 calculated states. With each face left out in turn, they miss those states' thermal part by 5% on average (about threefold in a rate at 250 °C). They're less sure in the most crowded states, and at a top that is no saddle. On a conductor's layer the same fits are used, and are less sure, since they were made on insulators. They're corrected there by half of their mean miss on the clean face, for that precursor or else for others. Every site is taken to cover 0.2 nm², to match the calculated one, to ignore its neighbours and to trap each molecule that strikes it while it's empty. Desorption follows from that by detailed balance. “At once” marks a constant over kT/h, about 10¹³ s⁻¹, where this theory fails and no spread is given. A reaction's rate is how fast an unreacted site is converted for good, if that were its only reaction. A product can fall back until its by-product leaves, or until a further step uses it up, which is assumed to take a second. Only the time that a site spends unreacted is counted, so a rate can exceed that step's. A layer's group that leaves as a molecule counts as lost only once it's in the gas. An H atom that splits off an arriving molecule on a metal is assumed not to return. The rate includes the wait for a molecule, so it can't exceed the collisions, and methods that all reach that limit may still differ on the barrier. Tunnelling, other conformers and a weakly bound molecule's free gliding are left out, so the spread isn't the whole error. These are single steps on an ideal face, and not rates of growth.", "celsius": [150, 250, 350], "pressures_Pa": {"precursor": 10, "inhibitor": 100, "co-reactant": 100}}, "surfaces": {"Mo(110)": {"is": "bare Mo(110)", "work_function_eV": {"r²SCAN+rVV10": 4.74}}, "Si₃N₄": {"is": "amorphous Si₃N₄ with 4.3 NH₂ and 4.3 NH per nm²", "note": "This is one patch of 1.2 nm² of one glass, whose sites differ from each other and from other patches'. Its top has tetrahedra that share an edge, which may be unusually reactive.", "slab's_band_edges_from_the_vacuum_eV": {"r²SCAN+rVV10": {"highest_filled": -4.53, "lowest_empty": -0.76}, "HSE06-D3(BJ)": {"highest_filled": -5.15, "lowest_empty": -0.75}}}}, "precursor_on_the_clean_surfaces": {"Mo(110)": {"cell": "1.12 nm², 64 atoms before the gas, 3×3 k-points and 540 eV", "doubts": ["Some of these results are doubtful; see the notes after them."], "whole_molecule": {"held_by": "4 bonds between its Mo and the face's Mo, 10 bonds between its C and the face's Mo and 4 bonds between its O and the face's Mo", "shortest_distances_Å": {"its Mo to the face's Mo": 2.72, "its C to the face's Mo": 2.2, "its O to the face's Mo": 2.12}, "its_most_stretched_bond": "Mo–C, by 48%", "bader_charge_of_the_bound_molecule_e": -2.9, "binding_energy_eV": {"r²SCAN+rVV10": -5.95, "rev-vdW-DF2": -5.33, "optB88-vdW": -4.95, "spread": "1.00 eV (17%)"}, "vibrations": "calculated", "desorption": {"log10_prefactor_per_second_at_250_C": 20.7, "log10_rate_constant_per_second": {"r²SCAN+rVV10": [-52.1, -38.1, -28.7], "rev-vdW-DF2": [-44.7, -32.1, -23.7], "optB88-vdW": [-40.2, -28.5, -20.6], "spread": [11.9, 9.6, 8.1]}}}, "fastest_reaction_by_r²SCAN+rVV10_at_250_C": {"equation": "Mo(cht)(CO)₃ → Mo(cht)(CO)₂* + CO*", "doubts": ["Some of these results are doubtful; see the notes after them."], "sort": "scission of its Mo–CO bond", "lengths_at_its_top_Å": {"Mo–C, parting": 2.58}, "bader_charge_of_the_gas's_atoms_at_its_end_e": -3.26, "reaction_energy_eV": {"r²SCAN+rVV10": -6.26, "rev-vdW-DF2": -5.57, "optB88-vdW": -5.29, "spread": "0.97 eV (15%)"}, "vibrations": "calculated", "log10_prefactor_per_second_at_250_C": 12.4, "notes_on_the_results": {"doubts": ["By r²SCAN+rVV10 at 250 °C its product mostly falls back, so its rate rests on the assumed further step, and would be higher if that is quicker, as when its parts move apart on the metal or one of them desorbs.", "One of its bonds parts where no saddle was located, so its saddle is that of another stage.", "Its reaction energy is that of a lower form of the product, to which no way was calculated."]}}, "notes_on_the_results": {"doubts": ["The bound molecule has a bond far longer than in the gas (Mo–C, by 48%), so it's only loosely called whole. Its binding, and the barriers that count from it, are those of a molecule that has already opened or partly come apart."]}}}, "inhibitor_on_the_clean_surfaces": {"Mo(110)": {"cell": "1.12 nm², 64 atoms before the gas, 3×3 k-points and 540 eV", "whole_molecule": {"held_by": "2 bonds between its O and the face's Mo and 4 bonds between its C and the face's Mo", "shortest_distances_Å": {"its O to the face's Mo": 2.08, "its C to the face's Mo": 2.26}, "its_most_stretched_bond": "C–O, by 18%", "bader_charge_of_the_bound_molecule_e": -1.02, "binding_energy_eV": {"r²SCAN+rVV10": -2.6, "rev-vdW-DF2": -2.31, "optB88-vdW": -2.25, "spread": "0.35 eV (13%)"}, "vibrations": "calculated", "desorption": {"log10_prefactor_per_second_at_250_C": 18.7, "log10_rate_constant_per_second": {"r²SCAN+rVV10": [-12.1, -6.2, -2.2], "rev-vdW-DF2": [-8.6, -3.4, 0.1], "optB88-vdW": [-8.0, -2.9, 0.6], "spread": [4.1, 3.3, 2.8]}}}, "fastest_reaction_by_r²SCAN+rVV10_at_250_C": {"equation": "butanal → C₄H₇O* + H*, by C–H scission", "doubts": ["Some of these results are doubtful; see the notes after them."], "sort": "scission of one of its C–H bonds", "lengths_at_its_top_Å": {"C–H, parting": 1.58}, "bader_charge_of_the_gas's_atoms_at_its_end_e": -1.55, "vibrations": "calculated", "log10_prefactor_per_second_at_250_C": 13.1, "notes_on_the_results": {"doubts": ["By r²SCAN+rVV10 at 250 °C its H could return within a second, so its rate holds only if that H is carried off."]}}}, "Si₃N₄": {"cell": "1.16 nm², 105 atoms before the gas, 1×1 k-points and 540 eV", "whole_molecule": {"held_by": "1 hydrogen bond between its O and the face's H", "shortest_distances_Å": {"its O to the face's H": 2.05}, "bader_charge_of_the_bound_molecule_e": -0.04, "binding_energy_eV": {"r²SCAN+rVV10": -0.71, "rev-vdW-DF2": -0.63, "optB88-vdW": -0.8, "HSE06-D3(BJ)": -0.74, "ωB97M-V": -0.75, "spread": "0.17 eV (24%)"}, "vibrations": "calculated", "desorption": {"log10_prefactor_per_second_at_250_C": 17.0, "log10_rate_constant_per_second": {"r²SCAN+rVV10": [9.8, 11.2, 12.1], "rev-vdW-DF2": [10.9, 12.0, 12.8], "optB88-vdW": [8.8, 10.4, 11.4], "HSE06-D3(BJ)": [9.5, 11.0, 11.9], "ωB97M-V": [9.4, 10.9, 11.8], "spread": [2.1, 1.6]}}}, "fastest_reaction_by_r²SCAN+rVV10_at_250_C": {"equation": "butanal → C₄H₈O*, with new covalent bonds", "sort": "a reaction in which the face's Si–N bond parts", "lengths_at_its_top_Å": {"Si–N, parting": 1.89, "O–Si, forming": 2.53, "C–N, forming": 1.55}, "bader_charge_of_the_gas's_atoms_at_its_end_e": -0.49, "vibrations": "calculated", "log10_prefactor_per_second_at_250_C": 11.2}, "other_reactions": [{"equation": "N–H* + butanal → N–(butanal·H)* (one of its paths)", "doubts": ["Some of these results are doubtful; see the notes after them."], "notes_on_the_results": {"doubts": ["At 250 °C its product mostly falls back.", "A neighbouring proton served, and at the path's end its group hasn't got the reacting group's own in return.", "Its reaction energy is that of a lower form of the product, to which no way was calculated."]}}, {"equation": "N–H* + butanal → N–(butanal·H)* (one of its paths)", "doubts": ["Some of these results are doubtful; see the notes after them."], "notes_on_the_results": {"doubts": ["Its reaction energy is that of a lower form of the product, to which no way was calculated."]}}, {"equation": "NH₂* + butanal → N=C₄H₈* + H₂O"}]}}, "inhibitor_layers": {"Mo(110)": {"form": "a layer of C₄H₇O from butanal, held by O–Mo and C–Mo bonds (butanal → C₄H₇O* + ½ H₂)", "molecules_in_the_cell": 9, "bonds_to_the_face": {"C–Mo": {"for_each_molecule": 2.0, "mean_Å": 2.39}, "O–Mo": {"for_each_molecule": 2.4, "mean_Å": 2.19}}, "share_of_the_face_hidden_from_above": 1.0, "widest_opening_from_above_Å": 0.3, "widest_opening_with_one_missing_Å": 0.4, "energy_of_adding_the_first_eV": {"r²SCAN+rVV10": -2.38, "rev-vdW-DF2": -2.19, "optB88-vdW": -2.13, "spread": "0.25 eV (11%)"}, "loss_by_H₂": {"equation": "C₄H₇O* + H₂ → butanal + H*", "doubts": ["Some of these results are doubtful; see the notes after them."], "reaction_energy_with_the_by_product_in_the_gas_eV": {"r²SCAN+rVV10": 0.95, "rev-vdW-DF2": 0.86, "optB88-vdW": 1.01, "spread": "0.15 eV (16%)"}, "vibrations": "calculated", "log10_rate_per_molecule_per_second": {"r²SCAN+rVV10": [-5.8, -3.7, -2.4], "rev-vdW-DF2": [-6.8, -4.6, -3.1], "optB88-vdW": [-5.5, -3.6, -2.2], "spread": [1.3, 1.0, 0.9]}, "notes_on_the_results": {"doubts": ["Its saddle is very loose, or another motion's.", "This is of H₂'s binding. No bound state of the whole molecule was found.", "The layer is crowded, in that its weakest molecule gains 1.8 eV less than a lone one in r²SCAN+rVV10. Any one molecule's loss can relieve that, so a fast loss may only thin the layer."]}}}, "Si₃N₄": {"doubts": ["Some of these results are doubtful; see the notes after them."], "height_Å": 5.4, "bonds_to_the_face": {"C–N": {"mean_Å": 1.43}, "O–Si": {"mean_Å": 1.67}}, "face's_protons_left_in_the_cell": {"N–H": 15}, "energy_of_adding_the_first_eV": {"r²SCAN+rVV10": -1.64, "rev-vdW-DF2": -1.47, "optB88-vdW": -1.55, "HSE06-D3(BJ)": -1.67, "ωB97M-V": -1.63, "spread": "0.20 eV (12%)"}, "notes_on_the_results": {"doubts": ["By r²SCAN+rVV10 this form wouldn't be taken up in 100 s at 100 Pa and then stay for a second, between 100 and 300 °C, so the layer may not form.", "The layer that we call full hides 18% of the face, not counting the face's own groups, and has an opening 9.6 Å wide. One more molecule can be added, and only our criterion on its energy stops the layer there."]}}}, "precursor_on_a_full_layer": {"Mo(110)": {"cell": "1.54 nm², with 196 atoms in the slab and its layer, 2×2 k-points and a cutoff of 540 eV", "whole_molecule": {"held_by": "no bond or hydrogen bond, going by distances", "shortest_distances_Å": {"its O to an inhibitor's H": 2.53}, "height_of_its_Mo_above_the_undisturbed_layer's_highest_heavy_atom_Å": 2.1, "bader_charge_of_the_bound_molecule_e": -0.05, "binding_energy_eV": {"r²SCAN+rVV10": -0.59, "rev-vdW-DF2": -0.46, "optB88-vdW": -0.71, "spread": "0.25 eV (42%)"}, "vibrations": "estimated", "desorption": {"log10_rate_constant_per_second": {"r²SCAN+rVV10": [12.3, "at once", "at once"], "rev-vdW-DF2": ["at once", "at once", "at once"], "optB88-vdW": [10.8, 12.2, 13.1]}}}}, "Si₃N₄": {"note": "These take the layer as given, though r²SCAN+rVV10 doesn't show it to stay at 150 or 250 or 350 °C.", "cell": "1.16 nm², with 118 atoms in the slab and its layer, 1×1 k-points and a cutoff of 540 eV", "not_searched": ["The clean face's reaction N–H* + Mo(cht)(CO)₃ → N–Mo(CO)₃(cht·H)* wasn't searched here.", "The products of an attack at a lone pair of the inhibitor's O didn't keep their bonds as DFT relaxed them."], "whole_molecule": {"held_by": "no bond or hydrogen bond, going by distances", "shortest_distances_Å": {"its H to the face's N": 2.44}, "height_of_its_Mo_above_the_undisturbed_layer's_highest_heavy_atom_Å": -1.2, "bader_charge_of_the_bound_molecule_e": -0.03, "binding_energy_eV": {"r²SCAN+rVV10": -0.92, "rev-vdW-DF2": -0.82, "optB88-vdW": -1.09, "HSE06-D3(BJ)": -1.01, "ωB97M-V": -0.98, "spread": "0.27 eV (29%)"}, "vibrations": "estimated", "desorption": {"log10_prefactor_per_second_at_250_C": 17.9, "log10_rate_constant_per_second": {"r²SCAN+rVV10": [8.3, 10.1, 11.4], "rev-vdW-DF2": [9.5, 11.2, 12.2], "optB88-vdW": [6.2, 8.5, 10.0], "HSE06-D3(BJ)": [7.2, 9.3, 10.7], "ωB97M-V": [7.6, 9.6, 10.9], "spread": [3.3, 2.7, 2.2]}}}, "fastest_reaction_by_r²SCAN+rVV10_at_250_C": {"equation": "Mo(cht)(CO)₃ → Mo(cht)(CO)₂* + CO", "doubts": ["Some of these results are doubtful; see the notes after them."], "sort": "loss of its CO to the gas", "lengths_at_its_top_Å": {"Mo–C, parting": 2.46, "Mo–N, forming": 2.45}, "reaction_energy_with_the_by_product_in_the_gas_eV": {"r²SCAN+rVV10": 0.2, "rev-vdW-DF2": 0.32, "optB88-vdW": 0.07, "HSE06-D3(BJ)": 0.03, "ωB97M-V": -0.18, "spread": "0.50 eV (250%)"}, "desorption_barrier_of_the_by_product_eV": {"r²SCAN+rVV10": 0.23, "rev-vdW-DF2": 0.21, "optB88-vdW": 0.3, "HSE06-D3(BJ)": 0.26, "ωB97M-V": 0.25, "spread": "0.09 eV (39%)"}, "vibrations": "calculated and estimated", "log10_prefactor_per_second_at_250_C": 12.5, "notes_on_the_results": {"doubts": ["Its saddle wasn't followed down to the reactants and the products."]}}}}, "precursor_on_a_layer_with_one_molecule_missing": {"Mo(110)": {"cell": "1.54 nm², with 184 atoms in the slab and its layer, 2×2 k-points and a cutoff of 540 eV", "not_searched": ["The products of scission of its Mo–CO bond didn't keep their bonds as DFT relaxed them."], "whole_molecule": {"held_by": "no bond or hydrogen bond, going by distances", "shortest_distances_Å": {"its Mo to an inhibitor's H": 3.3}, "height_of_its_Mo_above_the_undisturbed_layer's_highest_heavy_atom_Å": 2.2, "bader_charge_of_the_bound_molecule_e": -0.04, "binding_energy_eV": {"r²SCAN+rVV10": -0.66, "rev-vdW-DF2": -0.54, "optB88-vdW": -0.8, "spread": "0.26 eV (39%)"}, "vibrations": "estimated", "desorption": {"log10_prefactor_per_second_at_250_C": 17.9, "log10_rate_constant_per_second": {"r²SCAN+rVV10": [11.3, 12.6, "at once"], "rev-vdW-DF2": [12.8, "at once", "at once"], "optB88-vdW": [9.8, 11.3, 12.4], "spread": [3.0, null, null]}}}, "fastest_reaction_by_r²SCAN+rVV10_at_250_C": {"equation": "[C₄H₇O]* + Mo(cht)(CO)₃ → [C₄H₇O]Mo(cht)(CO)₂* + CO, where the inhibitor's group is in square brackets", "doubts": ["Some of these results are doubtful; see the notes after them."], "sort": "an attack at a lone pair of the inhibitor's O", "lengths_at_its_top_Å": {"Mo–C, parting": 3.42, "Mo–O, forming": 2.07}, "reaction_energy_with_the_by_product_in_the_gas_eV": {"r²SCAN+rVV10": 0.82, "rev-vdW-DF2": 1.31, "optB88-vdW": 1.21, "spread": "0.49 eV (60%)"}, "desorption_barrier_of_the_by_product_eV": {"r²SCAN+rVV10": 0.18, "rev-vdW-DF2": 0.16, "optB88-vdW": 0.23, "spread": "0.07 eV (39%)"}, "vibrations": "estimated", "log10_prefactor_per_second_at_250_C": 10.6, "notes_on_the_results": {"doubts": ["Its saddle wasn't followed down to the reactants and the products."]}}}, "Si₃N₄": "The cell holds one molecule, so this is the clean surface."}, "comparison": {"about": "These are calculated steps on ideal slabs, and no forecast of whether or where a film grows, even where the methods agree. A rule that we built on such steps called 22 of 50 published cases of selective deposition rightly (44%), where always saying “no selectivity” gets 25. What follows comes from the same states as the rates above. The precursor's uptake is how often an empty site gains it for at least a second. Where the bound molecule stays that long, every collision is assumed to count, less any that a calculated saddle before that state turns back. Otherwise it's the collisions times the chance of its likeliest reaction that leaves its central atom there. It has a range where a product can fall back or carry that atom off, or where the whole molecule, if it ignored its neighbours, would fill most sites but leaves within a second, as the further step that uses that state up takes a second or no time. Where r²SCAN+rVV10 has a by-product leave within that second, its calculated exit is the further step, and gives no range. By our own criterion the inhibitor stays where a lone molecule takes the layer's form within 100 s at 100 Pa, and then can't return to the gas within a second. A form that loses an H to a metal, or an acidic one to a bare metallic nitride's N or a metal's adsorbed O (whose hop to the metal is assumed), stays instead unless it's over 0.2 eV uphill in free energy, with that H adsorbed or gone as H₂ at 0.1 Pa, and always where we lack the H's energy. The layer is then taken to be complete, unless heat removes one of its molecules, or takes one over the top of a scission on a metal (other than a β hydrogen's), within a second, which may only thin it, and the precursor then has no rate. Nor has it where a form that wouldn't last crosses such a top, or loses one of two fragments other than H, sooner than it returns to the gas. Otherwise, where no form stays the surface is taken to be clean, though a few molecules may still break there, and where only another form does, whose layer wasn't calculated, the precursor has no rate. A layer is full by our own cut-off on what a further molecule gains, and a missing molecule's site is as it was before the inhibitor came. Further bonds, cross-links and reactions of a molecule's leftover ligands are left out, and only a few sorts of loss were searched. A form that has given off a by-product is assumed not to return, though on a hydroxylated oxide it might, by taking a neighbouring OH's proton.", "the_inhibitor's_fate": {"Mo(110)": {"note": "These leave out its decomposition, which has no calculated rate.", "r²SCAN+rVV10": ["stays unless it decomposes", "stays unless it decomposes", "stays but may not fill its layer"], "rev-vdW-DF2": ["stays but may not fill its layer", "stays but may not fill its layer", "stays but may not fill its layer"], "optB88-vdW": ["stays unless it decomposes", "stays but may not fill its layer", "stays but may not fill its layer"]}, "Si₃N₄": {"note": "These leave out its decomposition, which has no calculated rate.", "r²SCAN+rVV10": ["reacts too slowly to stay", "reacts too slowly to stay", "reacts too slowly to stay"], "rev-vdW-DF2": ["reacts too slowly to stay", "reacts too slowly to stay", "doesn't stay"], "optB88-vdW": ["reacts too slowly to stay", "reacts too slowly to stay", "doesn't stay"], "HSE06-D3(BJ)": ["reacts too slowly to stay", "reacts too slowly to stay", "stays"], "ωB97M-V": ["reacts too slowly to stay", "reacts too slowly to stay", "reacts too slowly to stay"]}}, "log10_of_the_precursor's_uptake_on_Mo(110)_over_that_on_Si₃N₄": {"without the inhibitor": {"r²SCAN+rVV10": ["6.9 to 13.5", "6.8 to 12.0", "6.7 to 11.0"], "rev-vdW-DF2": ["7.5 to 15.4", "7.3 to 13.5", "7.2 to 12.2"], "optB88-vdW": ["4.8 to 12.3", "5.1 to 11.0", "5.3 to 10.1"], "spread": [3.1, 2.5, 2.1]}}, "at_250_C": {"the inhibitor": "By r²SCAN+rVV10, on Mo(110) the inhibitor stays unless it decomposes, and on Si₃N₄ it reacts too slowly to stay. On Mo(110) no rate is given for the layer's loss by heat. On Si₃N₄ the inhibitor would react in about 10^2.4 s, so a longer dose or a slightly lower barrier would leave some of it. The film's own surface is like Mo(110), so in this model further doses of the inhibitor would fare on the film as they do there.", "without the inhibitor": "By r²SCAN+rVV10, on Mo(110) the precursor binds by 5.9 eV and stays, and is assumed to be taken up at every collision, which is an upper limit, as any barrier on its way in is left out. On Mo(110) its bound state already has a bond far longer than in the gas, and so is partly reacted. On Si₃N₄ the precursor is taken up by reacting (Mo(cht)(CO)₃ → Mo(cht)(CO)₂* + CO), at about 10^-8 s⁻¹, or at very roughly 10^-3 s⁻¹ if the product of another path (N–H* + Mo(cht)(CO)₃ → N–Mo(CO)₃(cht·H)*), which can fall back, is used up at once. Its calculated uptake is at least tenfold faster on Mo(110) by all 3 methods."}}, "run_times": {"about": "Measured hours of all the calculations that this pair draws on, most of which other records share. A card is a GPU.", "programs": ["dft", "dft", "PET-MAD-S 1.6.0", "dft-python", "simple-dftd3 1.7"], "r²SCAN+rVV10": {"core_hours": 1693.75, "card_hours": 0.76}, "rev-vdW-DF2": {"core_hours": 205.84}, "optB88-vdW": {"core_hours": 168.41}, "HSE06-D3(BJ)": {"core_hours": 8.21, "card_hours": 0.15}, "ωB97M-V": {"core_hours": 42.49, "card_hours": 0.27}, "searches, and other runs": {"core_hours": 754.67, "card_hours": 0.3}}}